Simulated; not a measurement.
{"formula": "Sc3AlO", "space_group": "Pm-3m", "property": "plasma frequency and Fermi velocity", "method": {"name": "r²SCAN", "program": "The DFT code and BoltzTraP2 26.3.1", "known_error": "In our tests on 28 metals, its plasma frequencies missed the measured ones by 13% in the median and were mostly too high, most of all in the magnets Fe and FeSn, at 1.7 and 2.6 times the measured."}, "notes": ["BoltzTraP2 interpolated the bands from 110 irreducible k-points. The sums over the Fermi surface are at 300 K, without spin–orbit coupling. The plasma frequency is Drude's, unscreened. All electrons are taken to have one mean free path λ, which isn't calculated. Correlations that make electrons heavier are left out."], "structure": {"cell": {"a": 4.371}, "sites": [["Sc", "3c", 0, 0.5, 0.5], ["Al", "1a", 0, 0, 0], ["O", "1b", 0.5, 0.5, 0.5]], "relaxed_in": "r²SCAN", "starting_structure": "a calculated one, made by putting other elements into a structure from the Materials Project or the Crystallography Open Database and relaxing it with the learned potential PET-OMat"}, "values": {"plasma_frequency_eV": 3.73, "rms_fermi_velocity_1e5_m_per_s": 3.72, "resistivity_times_mean_free_path_1e-16_ohm_m2": 13.3}, "ground_state": {"method": "r²SCAN", "program": "dft", "energy_above_hull_meV_per_atom": 0, "magnetic_order": "none"}, "run_times": {"this_property": ["r²SCAN single point with band energies, 3 runs (5 atoms, 9×9×9 k-mesh): from 7 s (bands at 44 k-points) to 11 s (bands at 320 k-points) on 4 vCPUs (AMD EPYC), summing to 27 s.", "BoltzTraP2, band interpolation and Boltzmann transport, 2 runs (5 atoms, 3 bands): 4 s (44 irreducible k-points) and 4 s (110 irreducible k-points) on 4 vCPUs (AMD EPYC).", "Together these used 2.3 vCPU-minutes."]}}